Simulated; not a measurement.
{"property": "capture of carriers at a defect's level", "host": "silicon", "formula": "Si", "space_group": "Fd-3m", "defect": "O on a site of Si", "symbol": "O_Si", "level": "(0/-1)", "series": ["Capture at the levels of O_Si in silicon", "Capture at the (0/-1) level of O_Si in silicon, alone and with a neighbouring defect", "Capture at the (0/-1) level of defects on a site of Si in silicon", "Capture at the (0/-1) level of O on a group-IV site, in several hosts"], "method": "Every value is calculated by DFT, and not measured, in our plane-wave PAW DFT code. Each is under its method's name: the screened hybrid HSE06; DD-r²SCAN, which is r²SCAN with a share of 1/ε∞ = 0.089 of unscreened exact exchange; the middle-range hybrid HISS; or plain r²SCAN, whose gap is too narrow. The cell has 216 sites, on r²SCAN's lattice, with a shifted 2×2×2 k-mesh and smooth cutoffs centred on 510 eV (HSE06 and HISS) and 540 eV (DD-r²SCAN and r²SCAN). Each charge's start came from a search of many sites, shapes and spins in r²SCAN and HSE06. HSE06 relaxed those starts. To find two states that a downhill path joins, one charge's structure is then given the other charge and relaxed. Each method relaxed both states at those spins, and followed each along the line through the minima, with closed shells kept unpolarised. Lower electronic states were searched for at both minima's structures, and not at the other points. The points take a looser SCF tolerance than the default, which moved a test's energy by under 0.2 meV. Where the carrier leaves its orbital on the defect, the difference of the two curves is extended as a straight line. Levels have Kumagai and Oba's correction (Phys. Rev. B 89, 195205), and count from that method's own band edges. Cross-sections follow Alkauskas, Yan and Van de Walle (Phys. Rev. B 90, 075202), on each method's anharmonic curves. All take HSE06's electron–phonon coupling with the bands within 26 meV of the edge, uncorrected for the cell's charge, and a point charge's Sommerfeld factor at HSE06's harmonic mean mass. That analysis is by our own code. There is no spin–orbit coupling, dispersion term, vibrational entropy or narrowing of the gap by vibrations.", "lab_check": {"result": "This kind missed most of the marks that were set before it was compared with measurements. Only its levels passed. The figures are HSE06's, mostly for Si, Ge and GaN, and no gate oxide or silicon nitride was checked.", "levels": "Passed in HSE06 and DD-r²SCAN, and missed in the other two. 55 of 57 were found, and missed by 0.13 eV on average (10% of the gap), and by up to 0.67. DD-r²SCAN's missed by 0.13, HISS's by 0.18 and r²SCAN's by 0.28. Differences within a host missed by 0.14 eV, which is 90% of their mean size, though those over 0.2 eV had the right sign in 93% of pairs. The only three in oxides (Ga₂O₃ and ZnO) were all about 0.4 eV too shallow (34 to 71% of their depth). HSE06's gaps of GaN and AlN are 8% too narrow, and the other hybrids' 5 to 16% too wide. Oxides' gaps may be further off.", "relaxation_energies": "Missed. 20 were too large by 0.17 eV on average (53% of the measured mean), as an offset and not a factor, and the other hybrids' were larger still. In GaN about 0.07 eV of that comes from how the measured ones are defined. Changes within a host were good to 28%, and those over 0.1 eV had the right sign in 96% of pairs. Ten phonon energies were 37% too low, largely as they leave out the ions beyond the cell.", "light": "Missed. All 16 energies were too low, by 0.45 eV on average (17%; DD-r²SCAN's missed by 12% and HISS's by 11%) and by up to 1.3 in ZnO, though changes over 0.2 eV within a host all had the right sign. Ten widths in GaN were within 11% on average, but their order was unreliable.", "cross_sections": "Missed badly. 30 of 44 got a value. The 16 that release under three times their relaxation energy were off by a median factor of 10, and by up to 10⁵. The other 14 were off by a median factor of about 6,000, and by up to 10¹⁰ or more, nearly all too low, as were all 7 at attractive centres.", "barriers": "Missed. The cross-sections' own had a value for only 11, which missed by 0.02 eV on average, or as much as their size. Of the 16 classical barriers on the curves, 8 were under 0.1 eV, and the rest were 0.12 to 2.3 eV. So a high barrier or a small cross-section here doesn't show that the real capture is slow."}, "known_error": "A random sample, of 69 levels of 25 defects, was repeated in HSE06 in a cell about twice as large, at one k-point. In gaps over 2 eV the levels moved by 0.3% of the gap on average, the relaxation energies by 1.5% of their mean and the barriers by 5% of theirs. In narrower gaps those were 1.3%, 7% and 27%, the last mostly in a few cases. Cross-sections typically moved under twofold, but at worst by over 10⁵ (in Ge). By the later, fuller set of those repeats, about one in nine distances between the minima, and one in seven Huang–Rhys factors, moved by 10% or more. Searching 26 crossings in all coordinates changed their barriers by about 20% of their mean, and lowered 5 by over 0.1 eV. In a small cell, VASP's HSE06 repeated 172 sums of the two relaxation energies to 0.3% of their mean in the wider gaps, and to 0.5% in the narrower. In one more it ended in another electronic state, and was 55% higher. A barrier that rests on an extended curve is rough. Searching 47 defects again, with three times the random moves, found a state that was over 0.1 eV lower at 5 of their 154 stable charges (3%), all in oxides.", "definitions": "Q is the mass-weighted distance along the straight line from the higher charge's minimum (x = 0) to the lower's (x = 1). A charge's relaxation energy is its energy at the other's structure above its own minimum. Its phonon energy is from the cell's curvature along Q about that minimum, and its Huang–Rhys factor counts the phonons in its relaxation. A barrier on the curves is the least classical energy at which the two states meet, with the carrier at its band's edge. Tunnelling or a crossing off the line can make a real activation energy far lower, and a repulsive centre's field adds to it. Marcus's is (released − λ)²/4λ, for the mean relaxation energy λ, where the two are within twofold. A capture is inverted if it releases more than the final charge's relaxation energy. Light's energies are vertical ones, between the level and that band's edge. They're given where they lie in the gap and both charges keep the carrier on the defect, and don't show that it glows. A width is at half height, for a Gaussian. It takes one vibration along the line for all those in the cell, and so is narrower than they would give wherever soft and stiff ones both take part. A cross-section is for direct capture by many phonons alone, into one final structure, and is the coefficient over √(3kT/m), with the density-of-states mass. It leaves out capture through excited or hydrogen-like states, other vibrations, Auger capture and light, so a real one can be far larger. The carrier is taken to be in its band, though many oxides trap holes by themselves. A host's atom between the sites, with an empty site beside it, has sometimes just swung aside by about 1 Å, with its bonds whole. A small v is a vacancy.", "notes_with_values_in_HSE06_unless_they_name_another_method": ["Some of these results are doubtful; see the notes after them."], "band_gap_eV": {"HSE06": 1.14, "DD-r²SCAN": 1.15, "HISS": 1.42, "r²SCAN": 0.77}, "level_above_valence_band_eV": {"HSE06": 0.88, "DD-r²SCAN": 0.8, "HISS": 1.02, "r²SCAN": 0.62}, "distance_between_the_minima_u½Å": {"HSE06": 2.48, "DD-r²SCAN": 2.02, "HISS": 2.47, "r²SCAN": 1.75}, "longest_move_of_an_atom_Å": {"HSE06": 0.21, "DD-r²SCAN": 0.16, "HISS": 0.22, "r²SCAN": 0.13}, "states": [{"charge": 0, "net_spin_μB": 0, "structure_in_HSE06": "One O lies between the sites, with 2 Si at 1.69 Å. A 4-fold site of Si is empty, 1.08 Å from the O.", "relaxation_energy_eV": {"HSE06": 0.15, "DD-r²SCAN": 0.12, "HISS": 0.16, "r²SCAN": 0.1}, "phonon_energy_meV": {"HSE06": 14, "DD-r²SCAN": 16, "HISS": 14, "r²SCAN": 17}, "Huang_Rhys_factor": {"HSE06": 10.0, "DD-r²SCAN": 7.9, "HISS": 11.0, "r²SCAN": 6.2}}, {"charge": -1, "net_spin_μB": 1, "structure_in_HSE06": "One O lies between the sites, with 2 Si at 1.67 Å. A 4-fold site of Si is empty, 1.13 Å from the O.", "relaxation_energy_eV": {"HSE06": 0.18, "DD-r²SCAN": 0.14, "HISS": 0.2, "r²SCAN": 0.11}, "phonon_energy_meV": {"HSE06": 16, "DD-r²SCAN": 18, "HISS": 17, "r²SCAN": 18}, "Huang_Rhys_factor": {"HSE06": 11.0, "DD-r²SCAN": 8.2, "HISS": 12.0, "r²SCAN": 6.3}}], "electron_capture": {"reaction": "O_Si(0) + e⁻ → O_Si(-1)", "centre": "neutral", "energy_released_eV": {"HSE06": 0.26, "DD-r²SCAN": 0.34, "HISS": 0.4, "r²SCAN": 0.15}, "barrier_rests_on_an_extended_curve_in": "HSE06 and r²SCAN", "barrier_on_the_curves_eV": {"HSE06": 0.01, "DD-r²SCAN": 0.06, "HISS": 0.04, "r²SCAN": 0.0}, "Marcus's_barrier_eV": {"HSE06": 0.01, "DD-r²SCAN": 0.08, "HISS": 0.07, "r²SCAN": 0.0}, "emitted_light_eV": {"HSE06": 0.08, "DD-r²SCAN": 0.2, "HISS": 0.2}, "its_width_at_0_K_eV": {"DD-r²SCAN": 0.12, "HISS": 0.14}, "absorbed_light_that_frees_the_carrier_eV": {"HSE06": 0.41, "DD-r²SCAN": 0.47, "HISS": 0.56, "r²SCAN": 0.26}, "direct_multiphonon_cross_section_at_300_K_cm²": {"HSE06": 7e-15, "DD-r²SCAN": 1.4e-15, "HISS": 2.8e-15, "r²SCAN": 4.9e-15}, "its_range_among_the_hybrids_in_decades": 0.7, "in_HSE06": {"coupling_eV_per_u½Å": 0.012, "coupling_taken_at": "O_Si(-1)", "Sommerfeld_factor_at_300_K": 1.0, "coefficient_at_300_K_cm³_per_s": 1.5e-07, "cross_section_cm²": {"150 K": 9.8e-15, "450 K": 5.3e-15}, "its_activation_energy_near_300_K_eV": -0.02}}, "hole_capture": {"reaction": "O_Si(-1) + h⁺ → O_Si(0)", "centre": "attractive", "energy_released_eV": {"HSE06": 0.88, "DD-r²SCAN": 0.8, "HISS": 1.02, "r²SCAN": 0.62}, "barrier_rests_on_an_extended_curve_in": "r²SCAN", "barrier_on_the_curves_eV": {"HSE06": "over 2.5", "DD-r²SCAN": "over 2.5", "HISS": "over 2.5", "r²SCAN": 1.28}, "Marcus's_barrier_eV": {"HSE06": 0.78, "DD-r²SCAN": 0.83, "HISS": 1.0, "r²SCAN": 0.6}, "emitted_light_eV": {"HSE06": 0.73, "DD-r²SCAN": 0.68, "HISS": 0.87, "r²SCAN": 0.52}, "its_width_at_0_K_eV": {"HSE06": 0.1, "DD-r²SCAN": 0.1, "HISS": 0.11, "r²SCAN": 0.1}, "absorbed_light_that_frees_the_carrier_eV": {"HSE06": 1.06, "DD-r²SCAN": 0.95, "HISS": 1.22, "r²SCAN": 0.73}, "doubts_on_the_cross_section": "In HSE06 the capture releases over three times its relaxation energy, where one vibration gives far too little, and other routes usually take over. An attractive centre often captures much faster through its hydrogen-like states.", "direct_multiphonon_cross_section_at_300_K_cm²": {"HSE06": "under 1e-24", "DD-r²SCAN": "under 1e-24", "HISS": "under 1e-24", "r²SCAN": "under 1e-24"}, "in_HSE06": {"coupling_eV_per_u½Å": 0.0075, "coupling_taken_at": "O_Si(0)", "Sommerfeld_factor_at_300_K": 6.9}}, "agreement_between_methods": {"the_level_lies": {"in the gap's upper half": "HSE06, DD-r²SCAN, HISS and r²SCAN"}, "the_lower_barrier_on_the_curves_is": {"the electron's": "HSE06, DD-r²SCAN, HISS and r²SCAN"}, "the_electron's_capture_is": {"inverted": "HSE06, DD-r²SCAN, HISS and r²SCAN"}, "the_hole's_capture_is": {"inverted": "HSE06, DD-r²SCAN, HISS and r²SCAN"}, "range_of_λ_among_the_hybrids_as_percent_of_its_mean": 28}, "atoms_in_HSE06": {"orbital_that_takes_the_carrier": "By Löwdin's projections at x = 0.5 and one k-point, which can make like atoms differ, it has 28% on Si3 (mostly p) and 27% on Si4 (mostly p), and 10% on the half of the atoms that is furthest from the defect.", "bonds_and_near_distances_that_change_most_Å_from_0_to_-1": ["Si3–Si4 3.12 → 3.48", "Si6–Si4 2.482 → 2.389", "Si5–Si3 2.482 → 2.389", "Si7–Si5 2.424 → 2.372", "Si6–Si8 2.424 → 2.372", "Si7–Si9 2.398 → 2.368", "Si8–Si10 2.398 → 2.368"], "columns": "atom | place at x = 0, in Å from the defect's middle | move to x = 1, in Å | moments at x = 0 and 1, in μB", "nearest_atoms": ["O1 | 0.00 0.00 0.54 | 0.00 0.00 0.04 | 0.00 0.02", "Si1 | 1.15 1.15 0.99 | 0.00 0.00 -0.03 | 0.00 0.01", "Si2 | -1.15 -1.15 0.99 | 0.00 0.00 -0.03 | 0.00 0.01", "Si3 | -1.10 1.10 -2.01 | -0.13 0.13 0.10 | 0.00 0.25", "Si4 | 1.10 -1.10 -2.01 | 0.13 -0.13 0.10 | 0.00 0.25", "Si5 | -2.54 2.54 -0.59 | -0.10 0.10 -0.01 | 0.00 0.05", "Si6 | 2.54 -2.54 -0.59 | 0.10 -0.10 -0.01 | 0.00 0.05", "Si7 | -3.98 3.98 -1.89 | -0.07 0.07 0.00 | 0.00 0.03", "Si8 | 3.98 -3.98 -1.89 | 0.07 -0.07 0.00 | 0.00 0.03", "Si9 | -5.39 5.39 -0.55 | -0.04 0.04 0.00 | 0.00 0.01", "Si10 | 5.39 -5.39 -0.55 | 0.04 -0.04 0.00 | 0.00 0.01"]}, "curves_in_HSE06": {"columns": "x | Q in u½Å | the cell's energy in eV above its own minimum, of O_Si(0) | of O_Si(-1). Brackets mark a point that the curve leaves out, as one charge's electrons are changing their state there or before it, and a dash one that wasn't obtained.", "points": ["-2.85 | -7.06 | 2.712 | –", "-2.37 | -5.86 | 1.501 | –", "-1.79 | -4.43 | 0.696 | (1.226)", "-0.97 | -2.39 | 0.164 | (0.648)", "0.00 | 0.00 | 0.000 | 0.179", "0.25 | 0.62 | 0.009 | 0.102", "0.50 | 1.24 | 0.038 | 0.046", "0.75 | 1.86 | 0.084 | 0.012", "1.00 | 2.48 | 0.149 | 0.000", "1.87 | 4.62 | 0.535 | 0.154", "2.69 | 6.65 | 1.175 | 0.625", "3.47 | 8.58 | 2.092 | 1.423", "4.25 | 10.52 | 3.378 | 2.622"]}, "host_crystal": {"primitive_cell_Å": ["0.0000 2.7221 -2.7221", "-2.7221 -2.7221 0.0000", "0.0000 2.7221 2.7221"], "supercell_matrix": [[-3, -6, -3], [-3, 0, 3], [-3, 0, -3]], "nearest_image_Å": 16.3, "means_over_directions_in_HSE06": {"optical_permittivity": 11.22, "static_permittivity": 11.2}, "masses_of_one_band_and_valley_in_HSE06": {"electron": {"density_of_states": 0.32, "harmonic_mean": 0.26}, "hole": {"density_of_states": 0.57, "harmonic_mean": 0.22}}}, "notes_on_the_results": {"notes_with_values_in_HSE06_unless_they_name_another_method": ["In O_Si(0), O has left its site.", "At the other charge's structure O_Si(0) has a lower electronic state than the one whose values are given: by 0.11 eV in HISS (net spin 0 μB).", "In O_Si(-1), O has left its site.", "In HSE06, DD-r²SCAN and HISS the bound on the hole's barrier holds only on this straight line. Two parabolas with the mean relaxation energy would cross at under half that height, so a bent path may be far lower."]}, "run_times": ["HSE06 relaxation and search for lower electronic states in our DFT code, 3 runs (216 atoms): 43 to 82 s each on one H100.", "HSE06 in our DFT code: both charges' relaxations, the points of both curves, and the searches for lower electronic states (216 atoms): 854 s on one H100.", "HSE06 relaxation of the perfect supercell, and band edges in the primitive cell, in our DFT code (216 atoms): 22 s on one H200.", "HSE06 electron–phonon couplings with the band edges in our DFT code (216 atoms): 574 s on one H100.", "DD-r²SCAN in our DFT code: both charges' relaxations, the points of both curves, and the searches for lower electronic states (216 atoms): 971 s on one H100.", "DD-r²SCAN relaxation of the perfect supercell, and band edges in the primitive cell, in our DFT code (216 atoms): 25 s on one H200.", "HISS in our DFT code: both charges' relaxations, the points of both curves, and the searches for lower electronic states (216 atoms): 600 s on one H100.", "HISS relaxation of the perfect supercell, and band edges in the primitive cell, in our DFT code (216 atoms): 36 s on one H200.", "r²SCAN in our DFT code: both charges' relaxations, the points of both curves, and the searches for lower electronic states (216 atoms): 5,665 s on 32 vCPUs (AMD EPYC 9755).", "r²SCAN relaxation of the perfect supercell, and band edges in the primitive cell, in our DFT code (216 atoms): 52 s on 32 vCPUs (AMD EPYC)."]}